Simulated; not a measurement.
{"formula": "Cd2ZnS3", "space_group": "Imm2", "property": "point defect", "of": {"defect": "S on Cd's site"}, "method": {"name": "r²SCAN supercell at one k-point, searched from several starting structures in PBEsol, corrected for its size, and set against HSE06's band edges", "program": "VASP 6.6.1, with our DFT code for the band edges and the permittivity, and pydefect 0.10.1 for the correction"}, "notes": ["Charges from +4 to −2 were calculated, in a supercell of 48 atoms whose images lie 9.9 Å apart. There, at one mean-value k-point, away from Γ, VASP relaxed 29 defect structures with PBEsol, and then, with r²SCAN, the best at each charge that the defect held. A relaxation stops, often at its first step in the second functional, once it is predicted to gain under 4 meV more in the first or 8 meV in the second, and that gain is counted. One that runs out of steps may have up to 50 meV left. The size correction (after Kumagai and Oba) uses a static permittivity of 8.9 to 9.2 by axis.", "The remaining notes are on the crystal's structure and ground state.", "The gap in r²SCAN is typically 20 to 30% too narrow, by our tests."], "caution": "Some of these results are doubtful; see the notes after them.", "values": {"host_band_gap_eV": 2.37, "stable_charges": [2, 1, 0, -2], "transition_levels": [{"charges": "+2/+1", "above_valence_band_eV": 0.14, "below_conduction_band_eV": 2.23}, {"charges": "+1/0", "above_valence_band_eV": 0.58, "below_conduction_band_eV": 1.79}, {"charges": "0/-2", "above_valence_band_eV": 1.93, "below_conduction_band_eV": 0.44}], "formation_energy_with_fermi_level_at_valence_band_top_eV": {"+3": 1.83, "+2": 1.25, "+1": 1.39, "0": 1.97, "-1": 4.02, "-2": 5.82}, "formation_energy_with_fermi_level_in_mid_gap_eV": 1.97, "growth_for_these_energies": {"favours_the_defect": "most", "chemical_potentials_from_elements_at_0_K_eV": {"S": 0.0, "Cd": -1.62}, "in_equilibrium_with": ["the phases into which the crystal would decompose, in its place", "elemental S", "solid CdS from the Materials Project"]}, "opposite_growth": {"chemical_potentials_from_elements_at_0_K_eV": {"S": -1.62, "Cd": 0.0}, "in_equilibrium_with": ["the phases into which the crystal would decompose, in its place", "elemental Cd", "solid CdS from the Materials Project"], "adds_to_formation_energy_eV": 3.24}, "unpaired_electrons": {"+2": 0, "+1": 1, "0": 0, "-2": 0}, "capture_of_a_carrier": {"charge_before": 1, "captures": "electron", "zero_phonon_line_eV": 1.79, "relaxation_energy_eV": 0.44, "mean_phonon_energy_meV": 22, "huang_rhys_factor": 19.7, "classical_barrier_to_nonradiative_capture_eV": 1.02, "emission_peak_if_radiative_eV": 1.34, "emission_width_at_300_K_eV": 0.37}}, "structure": {"cell": {"a": 4.013, "b": 12.119, "c": 5.743}, "sites": [["Cd", "4d", 0, 0.3368, 0], ["Zn", "2a", 0, 0, 0.0013], ["S", "2b", 0, 0.5, 0.7219], ["S", "4d", 0, 0.1578, 0.7689]], "relaxed_in": "r²SCAN", "starting_structure": "a calculated one from the Alexandria database"}, "ground_state": {"method": "r²SCAN", "program": "our DFT code", "energy_above_hull_meV_per_atom": 12, "magnetic_order": "none"}, "notes_on_the_results": {"notes": ["Aligned by the mean electrostatic potential, HSE06's valence-band top lies 0.40 eV below r²SCAN's, and its conduction-band bottom 0.20 eV above r²SCAN's, whose gap is 1.76 eV with the supercell's settings. Unless it is said below, a deep level stays put while those edges move, so its depth changes by that edge's shift.", "The level (0/−2) takes more than one electron at once (negative U), and there the charge −1 lies 0.13 eV higher.", "At a charge of +2, it has 3 S at 1.99 to 2.63 Å, where Cd had 4 S at 2.54 Å (of which 1 S is now 2.80 Å away), and lies 0.3 Å off the site. At a charge of +1, with one unpaired electron and 60% of the atoms' spin on two S, it has 2 S at 2.10 Å, where Cd had 4 S at 2.54 Å (of which 2 S are now 2.94 to 2.98 Å away), and lies 0.6 Å off the site. At a charge of 0, it has 2 S at 2.14 Å, where Cd had 4 S at 2.54 Å (of which 2 S are now 2.88 to 3.33 Å away), and lies 0.9 Å off the site. At a charge of −2, it has 1 S at 2.07 Å and 1 Zn at 2.28 Å, where Cd had 4 S at 2.54 Å (of which 3 S are now 3.29 to 3.88 Å away), and lies 1.9 Å off the site, and one S atom has moved 1.1 Å away from the defect's site.", "These energies put the crystal 12 meV per atom above its competing phases of other formulas, which is within the functional's error, so it is taken as level with them, which narrows the chemical potentials' range or fixes them.", "At a charge of +1 the defect can capture an electron from the conduction-band bottom, which frees 1.79 eV. The atoms then move, by 3.7 amu^½ Å in mass-weighted distance, and give 0.44 eV to phonons, so the emission peaks at 1.34 eV. Of that relaxation, 0.12 eV is the correction for the cell's size, mostly for the ions' polarisation beyond it. The motion and its forces are only those within the cell. By the forces that set off that motion, the phonons' mean energy is 22 meV, and so the Huang–Rhys factor is 20. That makes the band 0.24 eV wide at half its height in the cold, and 0.37 eV at 300 K. The two states' parabolas cross 1.0 eV up, which is the classical barrier to capture without light. Any error in HSE06's gap passes into these energies. Stiff modes rule the phonons' mean energy, so the Huang–Rhys factor is a lower bound. In our tests in GaN, this method's emission peaks were 0.15 to 0.9 eV too low.", "That near the valence-band top, and at so high a charge, (+2/+1) may not lie in the gap at all, given the error of the correction for the cell's size.", "With the Fermi level at the valence-band top, the formation energy is 2.61 eV at a charge of +4. By these runs that charge is never stable, and in a larger cell the defect may not keep it.", "At a charge of +3, where it isn't stable, the last carriers may be the band's own, which only so small a cell holds near the defect. The size correction reaches 1.7 eV, so the energy at a charge of +3 is less sure. The level (+2/+1) lies inside r²SCAN's own valence band, and would leave the gap if it moved with that edge to HSE06's. Only the nearest neighbours are listed, so longer bonds may be left out."], "on_the_method": {"known_error": "This sort of defect wasn't checked systematically, but donors' levels deeper than 0.1 eV were 0.4 eV from measured ones on average, and anion vacancies' 0.6 eV; formation energies were 0.5 eV off for Schottky and Frenkel pairs, nearly all in halides, and a like calculation of neutral oxygen vacancies was 0.8 eV off."}}, "run_times": {"this_property": ["Our DFT code, r²SCAN single point (6 atoms, 64 k-points): 4 s on 4 vCPUs (Intel Xeon 6975P-C).", "Our DFT code, HSE06 single point (6 atoms, 72 k-points): 13 s on 16 vCPUs (AMD EPYC).", "Our DFT code, r²SCAN single point with band energies (6 atoms, 135 k-points, bands at 4 k-points): 7 s on 4 vCPUs (Intel Xeon 6975P-C).", "Our DFT code, r²SCAN DFPT Γ-point phonons, permittivity and Born charges with their ground state (6 atoms, 120 k-points, 540-point k-mesh for the density and further k-points of its own for the field's response): 2.2 min on 4 vCPUs (Intel Xeon 6975P-C).", "pydefect, finite-size charge corrections, 30 runs: 1 to 3 s each on 4 vCPUs, summing to 64 s.", "Its runs, timed or not, include those on the perfect crystal, and any on an element, but not those behind its hull of competing phases."]}}